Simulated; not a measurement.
{"formula": "Hg2CdTe2Se", "space_group": "Cmc2_1", "property": "Bader charges", "method": {"name": "r²SCAN+rVV10, with Bader's analysis of the density", "program": "our DFT code", "known_error": "In our tests on over 100 crystals, our DFT code's and VASP's mean charges of an element differed by 0.01 e in the median, and by about 0.3 e at most, in perchlorates, where our DFT code's match a calculation with all the electrons."}, "notes": ["A Bader charge is not an oxidation state: in a salt it's usually smaller, and in an alloy it also counts how the atoms share the space.", "Our own script averages the atoms' charges, and gives any maximum of the density on a bond between two like atoms of a non-metal or metalloid to those atoms.", "Electrons between the atoms, as in an electride, count as an atom's unless the density has a maximum there.", "The values leave out spin–orbit coupling."], "caution": "The crystal's structure or ground state is in some doubt; see the notes after the results.", "values": {"mean_charges_e": {"Hg": 0.24, "Cd": 0.71, "Te": -0.28, "Se": -0.63}, "mean_basin_volumes_Å3": {"Hg": 29.0, "Cd": 23.7, "Te": 40.2, "Se": 33.4}}, "structure": {"cell": {"a": 13.534, "b": 7.8, "c": 7.412}, "sites": [["Hg", "8b", 0.162, 0.1741, 0], ["Cd", "4a", 0, 0.3512, 0.4734], ["Te", "8b", 0.1625, 0.1696, 0.6183], ["Se", "4a", 0, 0.3384, 0.1166]], "relaxed_in": "r²SCAN+rVV10", "starting_structure": "a calculated one from the Alexandria database"}, "ground_state": {"method": "r²SCAN+rVV10", "program": "our DFT code", "energy_above_hull_meV_per_atom": 36, "magnetic_order": "none"}, "notes_on_the_results": {"notes": ["The remaining notes are on the crystal's structure and ground state.", "The ground state's bands, in r²SCAN+rVV10, touch or overlap only slightly, and that functional can close a real gap."]}, "run_times": {"this_property": ["Our DFT code, r²SCAN+rVV10 single point with Bader charges (12 atoms, 240 k-points): 30 s on 16 vCPUs (AMD EPYC)."]}}